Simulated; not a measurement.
{"material": "monolayer InSe on As(01-12)", "family": "contacts to monolayer semiconductors", "design": {"channel": "InSe", "contact": "As", "face": "(01-12)"}, "system": "monolayer InSe on As(01-12)", "channel": "InSe", "contact": "As", "contact_structure": "arsenic type", "contact_face": "(01-12)", "method": "One unstrained sheet on a slab of the contact, relaxed in r²SCAN+rVV10 by our DFT code, with 0.1 eV of Gaussian smearing, from a structure that the learned potential PET-MAD had chosen and relaxed. The free sheet's HSE06 band edges, with spin–orbit shifts from r²SCAN in VASP, are placed by the electrostatic potential at the sheet's innermost atoms. The values are the cells' weighted mean.", "check_against_measurements": {"summary": "Against published spectra of 18 monolayers on clean conductors (such as those of Bruix et al.), hole barriers were 0.20 eV off (root mean square, and 0.64 at worst), and the change from one channel to another 0.13 eV off, while three monolayer transistors' electron barriers (Xing et al. and Liu et al.) were 0.16 to 0.63 eV under the calculated ones. The change from one contact to another is much less sure: in those spectra it was 0.23 eV off, no better than predicting no change (0.20), and in devices, mostly of thicker flakes that were calculated as one sheet, it was 0.34 eV off against 0.42, a gain that rests on one laboratory's series, with only 5 of 14 large calculated changes measured at half their size or more. One more measured contact gave no result, as its relaxation didn't settle. A later comparison, with one spectrum each of MoSSe, WSSe, PtTe₂, phosphorene, arsenene and PbI₂ (such as that of Sakano et al.), was worse: their hole barriers were 0.38 eV off (0.73 for phosphorene), and a change of channel 0.41 eV, against 0.73 for predicting none. Beyond those, only the dichalcogenides of Mo and W, PtSe₂, InSe and GaSe were compared. The other properties, the metallic compounds and most of the other contacts weren't.", "properties": {"electron barrier": {"bar": "missed, with an error of 0.23 eV in a change of contact in spectra, against 0.20 for predicting no change, though it met the bar in devices and, over all the spectra, for a change of channel", "least_change_taken_as_resolved": "0.45 eV"}, "hole barrier": {"bar": "missed, with an error of 0.23 eV in a change of contact in spectra, against 0.20 for predicting no change, though it met the bar in devices and, over all the spectra, for a change of channel", "least_change_taken_as_resolved": "0.45 eV"}}, "failed": {"a barrier's change between two contacts, against spectra": "an error in a change of 0.23 eV, against a bar of 0.40 and 0.20 for predicting no change, though it beat that against devices"}}, "limits": "This is an ideal, clean and static contact to an undoped sheet, unlike a metal that is evaporated straight onto one. The free sheet's edges are moved rigidly, which leaves out the contact's screening of the gap and the mixing of their states. Barriers read from transistors can be far lower. Only pure Fe, Co and Ni have spin, and no charge density wave is looked for. The sheet can shift one thin slab's work function by up to about 0.3 eV.", "definitions": "The electron barrier is the sheet's conduction edge less the Fermi level, and the hole barrier the Fermi level less its valence edge. The spacing is between the two facing planes of atoms. The work of separation parts the two without letting either relax.", "free_sheet": {"structure": "GaSe type", "lattice_A": [4.007, 4.007], "ionisation_energy_eV": 6.473, "electron_affinity_eV": 4.061}, "values": {"electron_barrier_eV": 0.406, "hole_barrier_eV": 2.006, "work_function_of_slab_underside_eV": 4.444, "vacuum_level_change_on_adding_sheet_eV": 0.04, "rigid_work_of_separation_J_per_m2": 0.287, "spacing_between_outer_planes_A": 3.33}, "cells": [{"contact_thickness": "8 planes", "contact_strains": [0.0222, -0.0048], "area_A2": 208.59, "weight": 0.5, "values": {"electron_barrier_eV": 0.293, "hole_barrier_eV": 2.119, "work_function_of_slab_underside_eV": 4.153, "vacuum_level_change_on_adding_sheet_eV": 0.224, "rigid_work_of_separation_J_per_m2": 0.291, "spacing_between_outer_planes_A": 3.294}, "largest_force_eV_per_A": 0.028, "structure_from_learned_potential": {"cell_A": [[-6.011, -10.411, 0.0], [14.025, -10.411, 0.0], [0.0, 0.0, 30.949]], "symbols": ["In", "In", "Se", "Se", "In", "In", "Se", "Se", "In", "In", "Se", "Se", "In", "In", "Se", "Se", "In", "In", "Se", "Se", "In", "In", "Se", "Se", "In", "In", "Se", "Se", "In", "In", "Se", "Se", "In", "In", "Se", "Se", "In", "In", "Se", "Se", "In", "In", "Se", "Se", "In", "In", "Se", "Se", "In", "In", "Se", "Se", "In", "In", "Se", "Se", "In", "In", "Se", "Se", "As", "As", "As", "As", "As", "As", "As", "As", "As", "As", "As", "As", "As", "As", "As", "As", "As", "As", "As", "As", "As", "As", "As", "As", "As", "As", "As", "As", "As", "As", "As", "As", "As", "As", "As", "As", "As", "As", "As", "As", "As", "As", "As", "As", "As", "As", "As", "As", "As", "As", "As", "As", "As", "As", "As", "As", "As", "As", "As", "As", "As", "As", "As", "As", "As", "As", "As", "As", "As", "As", "As", "As", "As", "As", "As", "As", "As", "As", "As", "As", "As", "As", "As", "As", "As", "As", "As", "As", "As", "As", "As", "As", "As", "As", "As", "As", "As", "As", "As", "As", "As", "As", "As", "As"], "positions_A": [[6.576, -27.77, 22.651], [6.584, -27.77, 19.847], [6.572, -25.463, 23.946], [6.588, -25.458, 18.556], [4.576, -24.3, 22.657], [4.583, -24.304, 19.854], [4.576, -21.991, 23.949], [4.578, -21.994, 18.56], [2.574, -20.832, 22.667], [2.579, -20.844, 19.866], [2.572, -18.515, 23.942], [2.576, -18.533, 18.573], [12.589, -31.235, 22.653], [12.589, -31.239, 19.85], [12.59, -28.928, 23.947], [12.584, -28.927, 18.551], [10.586, -27.771, 22.668], [10.59, -27.78, 19.868], [10.59, -25.456, 23.945], [10.572, -25.469, 18.569], [8.578, -24.303, 22.675], [8.581, -24.315, 19.878], [8.583, -21.983, 23.944], [8.584, -22.004, 18.581], [6.576, -20.83, 22.665], [6.581, -20.841, 19.864], [6.578, -18.515, 23.945], [6.588, -18.527, 18.571], [4.576, -17.357, 22.66], [4.583, -17.367, 19.858], [4.578, -15.045, 23.945], [4.569, -15.053, 18.564], [14.591, -27.773, 22.659], [14.589, -27.788, 19.856], [14.586, -25.46, 23.941], [14.603, -25.472, 18.569], [12.588, -24.302, 22.649], [12.586, -24.315, 19.844], [12.584, -21.994, 23.942], [12.593, -21.992, 18.564], [10.586, -20.828, 22.659], [10.587, -20.839, 19.856], [10.588, -18.516, 23.942], [10.579, -18.516, 18.568], [8.582, -17.357, 22.667], [8.579, -17.367, 19.868], [8.58, -15.039, 23.94], [8.577, -15.049, 18.578], [6.575, -13.884, 22.656], [6.567, -13.893, 19.855], [6.574, -11.572, 23.941], [6.583, -11.574, 18.567], [16.595, -24.302, 22.671], [16.601, -24.311, 19.872], [16.599, -21.983, 23.942], [16.592, -21.997, 18.582], [14.588, -20.831, 22.67], [14.594, -20.836, 19.87], [14.587, -18.514, 23.943], [14.602, -18.526, 18.573], [5.478, -17.924, 15.212], [2.696, -14.713, 15.222], [-0.067, -11.515, 15.221], [-2.827, -8.324, 15.214], [8.429, -15.537, 15.207], [5.638, -12.324, 15.215], [2.858, -9.115, 15.224], [0.087, -5.909, 15.226], [11.342, -13.114, 15.224], [8.565, -9.906, 15.222], [5.793, -6.706, 15.222], [3.028, -3.511, 15.216], [0.252, -0.313, 15.206], [-2.577, -11.458, 15.203], [8.688, -18.674, 15.207], [5.915, -15.467, 15.199], [3.123, -12.254, 15.191], [0.347, -9.053, 15.196], [-2.419, -5.861, 15.206], [8.838, -13.075, 15.208], [6.06, -9.868, 15.208], [3.287, -6.663, 15.208], [0.517, -3.457, 15.21], [11.764, -10.66, 15.203], [8.975, -7.446, 15.195], [0.186, -14.655, 15.196], [8.673, -7.123, 12.774], [-0.112, -14.331, 12.774], [-2.886, -11.127, 12.774], [8.365, -18.335, 12.774], [5.591, -15.131, 12.774], [2.817, -11.928, 12.774], [0.042, -8.725, 12.774], [-2.732, -5.521, 12.774], [8.519, -12.729, 12.774], [5.745, -9.526, 12.774], [2.971, -6.322, 12.774], [0.197, -3.119, 12.774], [11.447, -10.326, 12.774], [0.569, -0.657, 12.779], [5.809, -18.275, 12.779], [3.035, -15.072, 12.779], [0.261, -11.868, 12.779], [-2.514, -8.665, 12.779], [8.737, -15.873, 12.779], [5.963, -12.669, 12.779], [3.189, -9.466, 12.779], [0.415, -6.263, 12.779], [11.666, -13.47, 12.779], [8.891, -10.267, 12.779], [6.117, -7.064, 12.779], [3.343, -3.86, 12.779], [6.096, -7.039, 9.489], [3.322, -3.835, 9.489], [0.547, -0.632, 9.489], [5.788, -18.25, 9.489], [3.013, -15.047, 9.489], [0.239, -11.844, 9.489], [-2.535, -8.64, 9.489], [8.716, -15.848, 9.489], [5.942, -12.644, 9.489], [3.167, -9.441, 9.489], [0.393, -6.238, 9.489], [11.644, -13.445, 9.489], [8.87, -10.242, 9.489], [12.016, -10.983, 9.445], [9.242, -7.78, 9.445], [0.457, -14.988, 9.445], [-2.317, -11.784, 9.445], [8.934, -18.992, 9.445], [6.16, -15.788, 9.445], [3.386, -12.585, 9.445], [0.611, -9.382, 9.445], [-2.163, -6.178, 9.445], [9.088, -13.386, 9.445], [6.314, -10.182, 9.445], [3.54, -6.979, 9.445], [0.766, -3.776, 9.445], [3.518, -6.954, 7.035], [0.744, -3.751, 7.035], [11.995, -10.958, 7.035], [9.221, -7.755, 7.035], [0.436, -14.963, 7.035], [-2.338, -11.759, 7.035], [8.912, -18.967, 7.035], [6.138, -15.764, 7.035], [3.364, -12.56, 7.035], [0.59, -9.357, 7.035], [-2.184, -6.154, 7.035], [9.066, -13.361, 7.035], [6.292, -10.158, 7.035], [9.439, -10.899, 7.0], [6.665, -7.696, 7.0], [3.89, -4.492, 7.0], [1.116, -1.289, 7.0], [6.356, -18.907, 7.0], [3.582, -15.704, 7.0], [0.808, -12.501, 7.0], [-1.966, -9.297, 7.0], [9.285, -16.505, 7.0], [6.51, -13.301, 7.0], [3.736, -10.098, 7.0], [0.962, -6.895, 7.0], [-1.812, -3.691, 7.0]]}, "structure_after_dft": {"cell_A": [[-6.011, -10.411, 0.0], [14.025, -10.411, 0.0], [0.0, 0.0, 30.949]], "symbols": ["In", "In", "Se", "Se", "In", "In", "Se", "Se", "In", "In", "Se", "Se", "In", "In", "Se", "Se", "In", "In", "Se", "Se", "In", "In", "Se", "Se", "In", "In", "Se", "Se", "In", "In", "Se", "Se", "In", "In", "Se", "Se", "In", "In", "Se", "Se", "In", "In", "Se", "Se", "In", "In", "Se", "Se", "In", "In", "Se", "Se", "In", "In", "Se", "Se", "In", "In", "Se", "Se", "As", "As", "As", "As", "As", "As", "As", "As", "As", "As", "As", "As", "As", "As", "As", "As", "As", "As", "As", "As", "As", "As", "As", "As", "As", "As", "As", "As", "As", "As", "As", "As", "As", "As", "As", "As", "As", "As", "As", "As", "As", "As", "As", "As", "As", "As", "As", "As", "As", "As", "As", "As", "As", "As", "As", "As", "As", "As", "As", "As", "As", "As", "As", "As", "As", "As", "As", "As", "As", "As", "As", "As", "As", "As", "As", "As", "As", "As", "As", "As", "As", "As", "As", "As", "As", "As", "As", "As", "As", "As", "As", "As", "As", "As", "As", "As", "As", "As", "As", "As", "As", "As", "As", "As"], "positions_A": [[6.578, -27.775, 22.604], [6.581, -27.767, 19.815], [6.574, -25.473, 23.898], [6.576, -25.462, 18.521], [4.586, -24.298, 22.615], [4.596, -24.289, 19.826], [4.575, -21.988, 23.895], [4.579, -21.984, 18.526], [2.58, -20.831, 22.608], [2.586, -20.828, 19.823], [2.574, -18.508, 23.863], [2.579, -18.518, 18.534], [12.591, -31.242, 22.581], [12.589, -31.24, 19.791], [12.594, -28.937, 23.87], [12.584, -28.934, 18.501], [10.588, -27.789, 22.597], [10.583, -27.797, 19.81], [10.592, -25.477, 23.877], [10.564, -25.487, 18.532], [8.577, -24.322, 22.621], [8.574, -24.332, 19.837], [8.577, -22.001, 23.886], [8.582, -22.02, 18.562], [6.576, -20.837, 22.613], [6.58, -20.839, 19.824], [6.566, -18.523, 23.888], [6.603, -18.527, 18.541], [4.582, -17.358, 22.589], [4.591, -17.355, 19.799], [4.57, -15.048, 23.87], [4.59, -15.042, 18.512], [14.589, -27.78, 22.584], [14.582, -27.784, 19.797], [14.594, -25.462, 23.85], [14.589, -25.463, 18.53], [12.581, -24.312, 22.588], [12.569, -24.317, 19.8], [12.593, -22.002, 23.869], [12.566, -21.992, 18.538], [10.58, -20.836, 22.62], [10.573, -20.84, 19.838], [10.589, -18.52, 23.889], [10.565, -18.516, 18.571], [8.576, -17.356, 22.636], [8.573, -17.356, 19.857], [8.58, -15.03, 23.884], [8.588, -15.038, 18.577], [6.573, -13.88, 22.606], [6.572, -13.874, 19.822], [6.575, -11.565, 23.874], [6.598, -11.564, 18.53], [16.601, -24.306, 22.581], [16.605, -24.306, 19.794], [16.599, -21.992, 23.854], [16.592, -21.991, 18.515], [14.589, -20.84, 22.588], [14.587, -20.84, 19.801], [14.591, -18.532, 23.87], [14.584, -18.527, 18.523], [5.467, -17.921, 15.236], [2.695, -14.715, 15.249], [-0.062, -11.515, 15.244], [-2.828, -8.322, 15.226], [8.413, -15.533, 15.222], [5.626, -12.325, 15.238], [2.854, -9.115, 15.253], [0.088, -5.909, 15.252], [11.338, -13.117, 15.246], [8.559, -9.913, 15.247], [5.789, -6.707, 15.248], [3.02, -3.504, 15.237], [0.24, -0.304, 15.228], [-2.568, -11.465, 15.124], [8.689, -18.677, 15.128], [5.909, -15.472, 15.121], [3.126, -12.264, 15.114], [0.355, -9.062, 15.119], [-2.412, -5.864, 15.129], [8.837, -13.075, 15.13], [6.059, -9.871, 15.129], [3.288, -6.665, 15.131], [0.517, -3.459, 15.133], [11.763, -10.664, 15.127], [8.978, -7.457, 15.117], [0.195, -14.664, 15.117], [8.673, -7.123, 12.696], [-0.112, -14.331, 12.696], [-2.886, -11.127, 12.696], [8.365, -18.335, 12.696], [5.591, -15.131, 12.696], [2.817, -11.928, 12.696], [0.042, -8.725, 12.696], [-2.732, -5.521, 12.696], [8.519, -12.729, 12.696], [5.745, -9.526, 12.696], [2.971, -6.322, 12.696], [0.197, -3.119, 12.696], [11.447, -10.326, 12.696], [0.569, -0.657, 12.784], [5.809, -18.275, 12.784], [3.035, -15.072, 12.784], [0.261, -11.868, 12.784], [-2.514, -8.665, 12.784], [8.737, -15.873, 12.784], [5.963, -12.669, 12.784], [3.189, -9.466, 12.784], [0.415, -6.263, 12.784], [11.666, -13.47, 12.784], [8.891, -10.267, 12.784], [6.117, -7.064, 12.784], [3.343, -3.86, 12.784], [6.096, -7.039, 9.643], [3.322, -3.835, 9.643], [0.547, -0.632, 9.643], [5.788, -18.25, 9.643], [3.013, -15.047, 9.643], [0.239, -11.844, 9.643], [-2.535, -8.64, 9.643], [8.716, -15.848, 9.643], [5.942, -12.644, 9.643], [3.167, -9.441, 9.643], [0.393, -6.238, 9.643], [11.644, -13.445, 9.643], [8.87, -10.242, 9.643], [12.016, -10.983, 9.493], [9.242, -7.78, 9.493], [0.457, -14.988, 9.493], [-2.317, -11.784, 9.493], [8.934, -18.992, 9.493], [6.16, -15.788, 9.493], [3.386, -12.585, 9.493], [0.611, -9.382, 9.493], [-2.163, -6.178, 9.493], [9.088, -13.386, 9.493], [6.314, -10.182, 9.493], [3.54, -6.979, 9.493], [0.766, -3.776, 9.493], [3.518, -6.954, 7.068], [0.744, -3.751, 7.068], [11.995, -10.958, 7.068], [9.221, -7.755, 7.068], [0.436, -14.963, 7.068], [-2.338, -11.759, 7.068], [8.912, -18.967, 7.068], [6.138, -15.764, 7.068], [3.364, -12.56, 7.068], [0.59, -9.357, 7.068], [-2.184, -6.154, 7.068], [9.066, -13.361, 7.068], [6.292, -10.158, 7.068], [9.439, -10.899, 7.148], [6.665, -7.696, 7.148], [3.89, -4.492, 7.148], [1.116, -1.289, 7.148], [6.356, -18.907, 7.148], [3.582, -15.704, 7.148], [0.808, -12.501, 7.148], [-1.966, -9.297, 7.148], [9.285, -16.505, 7.148], [6.51, -13.301, 7.148], [3.736, -10.098, 7.148], [0.962, -6.895, 7.148], [-1.812, -3.691, 7.148]]}}, {"contact_thickness": "10 planes", "contact_strains": [0.0222, -0.0048], "area_A2": 208.59, "weight": 0.5, "values": {"electron_barrier_eV": 0.518, "hole_barrier_eV": 1.894, "work_function_of_slab_underside_eV": 4.734, "vacuum_level_change_on_adding_sheet_eV": -0.144, "rigid_work_of_separation_J_per_m2": 0.283, "spacing_between_outer_planes_A": 3.366}, "largest_force_eV_per_A": 0.034, "structure_from_learned_potential": {"cell_A": [[-6.011, -10.411, 0.0], [14.025, -10.411, 0.0], [0.0, 0.0, 33.808]], "symbols": ["In", "In", "Se", "Se", "In", "In", "Se", "Se", "In", "In", "Se", "Se", "In", "In", "Se", "Se", "In", "In", "Se", "Se", "In", "In", "Se", "Se", "In", "In", "Se", "Se", "In", "In", "Se", "Se", "In", "In", "Se", "Se", "In", "In", "Se", "Se", "In", "In", "Se", "Se", "In", "In", "Se", "Se", "In", "In", "Se", "Se", "In", "In", "Se", "Se", "In", "In", "Se", "Se", "As", "As", "As", "As", "As", "As", "As", "As", "As", "As", "As", "As", "As", "As", "As", "As", "As", "As", "As", "As", "As", "As", "As", "As", "As", "As", "As", "As", "As", "As", "As", "As", "As", "As", "As", "As", "As", "As", "As", "As", "As", "As", "As", "As", "As", "As", "As", "As", "As", "As", "As", "As", "As", "As", "As", "As", "As", "As", "As", "As", "As", "As", "As", "As", "As", "As", "As", "As", "As", "As", "As", "As", "As", "As", "As", "As", "As", "As", "As", "As", "As", "As", "As", "As", "As", "As", "As", "As", "As", "As", "As", "As", "As", "As", "As", "As", "As", "As", "As", "As", "As", "As", "As", "As", "As", "As", "As", "As", "As", "As", "As", "As", "As", "As", "As", "As", "As", "As", "As", "As", "As", "As", "As", "As", "As", "As", "As", "As", "As", "As"], "positions_A": [[5.053, -27.605, 25.516], [5.06, -27.612, 22.712], [5.055, -25.292, 26.798], [5.048, -25.304, 21.411], [3.048, -24.138, 25.522], [3.056, -24.145, 22.718], [3.046, -21.824, 26.805], [3.052, -21.838, 21.417], [1.047, -20.663, 25.518], [1.058, -20.667, 22.713], [1.042, -18.353, 26.808], [1.052, -18.358, 21.415], [11.065, -31.067, 25.53], [11.066, -31.076, 22.728], [11.064, -28.75, 26.806], [11.064, -28.762, 21.433], [9.058, -27.6, 25.519], [9.053, -27.613, 22.716], [9.056, -25.286, 26.8], [9.072, -25.299, 21.426], [7.054, -24.136, 25.506], [7.052, -24.152, 22.701], [7.056, -21.826, 26.799], [7.054, -21.836, 21.418], [5.05, -20.667, 25.524], [5.05, -20.69, 22.72], [5.056, -18.351, 26.8], [5.042, -18.372, 21.43], [3.045, -17.192, 25.531], [3.046, -17.212, 22.728], [3.048, -14.875, 26.805], [3.055, -14.893, 21.434], [13.07, -27.601, 25.518], [13.078, -27.607, 22.712], [13.07, -25.289, 26.804], [13.07, -25.293, 21.423], [11.065, -24.133, 25.524], [11.07, -24.141, 22.723], [11.068, -21.813, 26.795], [11.066, -21.829, 21.432], [9.057, -20.666, 25.515], [9.055, -20.675, 22.713], [9.055, -18.349, 26.793], [9.062, -18.359, 21.426], [7.053, -17.194, 25.504], [7.052, -17.201, 22.699], [7.054, -14.885, 26.8], [7.054, -14.878, 21.422], [5.052, -13.718, 25.523], [5.055, -13.726, 22.719], [5.056, -11.406, 26.808], [5.052, -11.406, 21.43], [15.07, -24.127, 25.519], [15.074, -24.139, 22.715], [15.067, -21.814, 26.802], [15.089, -21.823, 21.42], [13.069, -20.657, 25.505], [13.078, -20.664, 22.7], [13.066, -18.35, 26.8], [13.069, -18.351, 21.404], [5.468, -17.903, 18.065], [2.687, -14.705, 18.057], [-0.106, -11.49, 18.08], [-2.874, -8.282, 18.101], [8.389, -15.496, 18.097], [5.619, -12.299, 18.081], [2.839, -9.096, 18.08], [0.057, -5.884, 18.097], [11.315, -13.086, 18.102], [8.54, -9.885, 18.092], [5.757, -6.682, 18.094], [2.98, -3.47, 18.103], [0.22, -0.27, 18.09], [-2.602, -11.435, 18.014], [8.658, -18.644, 18.02], [5.894, -15.454, 18.03], [3.126, -12.259, 18.029], [0.347, -9.051, 18.028], [-2.43, -5.844, 18.028], [8.827, -13.055, 18.034], [6.052, -9.852, 18.032], [3.271, -6.645, 18.026], [0.491, -3.441, 18.03], [11.749, -10.648, 18.035], [8.979, -7.448, 18.033], [0.187, -14.652, 18.024], [8.673, -7.123, 15.557], [-0.112, -14.331, 15.557], [-2.886, -11.127, 15.557], [8.365, -18.335, 15.557], [5.591, -15.131, 15.557], [2.817, -11.928, 15.557], [0.042, -8.725, 15.557], [-2.732, -5.521, 15.557], [8.519, -12.729, 15.557], [5.745, -9.526, 15.557], [2.971, -6.322, 15.557], [0.197, -3.119, 15.557], [11.447, -10.326, 15.557], [0.569, -0.657, 15.56], [5.809, -18.275, 15.56], [3.035, -15.072, 15.56], [0.261, -11.868, 15.56], [-2.514, -8.665, 15.56], [8.737, -15.873, 15.56], [5.963, -12.669, 15.56], [3.189, -9.466, 15.56], [0.415, -6.263, 15.56], [11.666, -13.47, 15.56], [8.891, -10.267, 15.56], [6.117, -7.064, 15.56], [3.343, -3.86, 15.56], [6.096, -7.039, 12.605], [3.322, -3.835, 12.605], [0.547, -0.632, 12.605], [5.788, -18.25, 12.605], [3.013, -15.047, 12.605], [0.239, -11.844, 12.605], [-2.535, -8.64, 12.605], [8.716, -15.848, 12.605], [5.942, -12.644, 12.605], [3.167, -9.441, 12.605], [0.393, -6.238, 12.605], [11.644, -13.445, 12.605], [8.87, -10.242, 12.605], [12.016, -10.983, 12.458], [9.242, -7.78, 12.458], [0.457, -14.988, 12.458], [-2.317, -11.784, 12.458], [8.934, -18.992, 12.458], [6.16, -15.788, 12.458], [3.386, -12.585, 12.458], [0.611, -9.382, 12.458], [-2.163, -6.178, 12.458], [9.088, -13.386, 12.458], [6.314, -10.182, 12.458], [3.54, -6.979, 12.458], [0.766, -3.776, 12.458], [3.518, -6.954, 9.815], [0.744, -3.751, 9.815], [11.995, -10.958, 9.815], [9.221, -7.755, 9.815], [0.436, -14.963, 9.815], [-2.338, -11.759, 9.815], [8.912, -18.967, 9.815], [6.138, -15.764, 9.815], [3.364, -12.56, 9.815], [0.59, -9.357, 9.815], [-2.184, -6.154, 9.815], [9.066, -13.361, 9.815], [6.292, -10.158, 9.815], [9.439, -10.899, 9.759], [6.665, -7.696, 9.759], [3.89, -4.492, 9.759], [1.116, -1.289, 9.759], [6.356, -18.907, 9.759], [3.582, -15.704, 9.759], [0.808, -12.501, 9.759], [-1.966, -9.297, 9.759], [9.285, -16.505, 9.759], [6.51, -13.301, 9.759], [3.736, -10.098, 9.759], [0.962, -6.895, 9.759], [-1.812, -3.691, 9.759], [0.941, -6.87, 7.213], [-1.834, -3.667, 7.213], [9.417, -10.874, 7.213], [6.643, -7.671, 7.213], [3.869, -4.467, 7.213], [1.095, -1.264, 7.213], [6.335, -18.882, 7.213], [3.561, -15.679, 7.213], [0.786, -12.476, 7.213], [-1.988, -9.272, 7.213], [9.263, -16.48, 7.213], [6.489, -13.277, 7.213], [3.715, -10.073, 7.213], [6.861, -10.814, 7.0], [4.087, -7.611, 7.0], [1.313, -4.408, 7.0], [12.564, -11.615, 7.0], [9.79, -8.412, 7.0], [7.015, -5.209, 7.0], [-1.77, -12.416, 7.0], [-4.544, -9.213, 7.0], [6.707, -16.42, 7.0], [3.933, -13.217, 7.0], [1.159, -10.014, 7.0], [-1.616, -6.81, 7.0], [9.635, -14.018, 7.0]]}, "structure_after_dft": {"cell_A": [[-6.011, -10.411, 0.0], [14.025, -10.411, 0.0], [0.0, 0.0, 33.808]], "symbols": ["In", "In", "Se", "Se", "In", "In", "Se", "Se", "In", "In", "Se", "Se", "In", "In", "Se", "Se", "In", "In", "Se", "Se", "In", "In", "Se", "Se", "In", "In", "Se", "Se", "In", "In", "Se", "Se", "In", "In", "Se", "Se", "In", "In", "Se", "Se", "In", "In", "Se", "Se", "In", "In", "Se", "Se", "In", "In", "Se", "Se", "In", "In", "Se", "Se", "In", "In", "Se", "Se", "As", "As", "As", "As", "As", "As", "As", "As", "As", "As", "As", "As", "As", "As", "As", "As", "As", "As", "As", "As", "As", "As", "As", "As", "As", "As", "As", "As", "As", "As", "As", "As", "As", "As", "As", "As", "As", "As", "As", "As", "As", "As", "As", "As", "As", "As", "As", "As", "As", "As", "As", "As", "As", "As", "As", "As", "As", "As", "As", "As", "As", "As", "As", "As", "As", "As", "As", "As", "As", "As", "As", "As", "As", "As", "As", "As", "As", "As", "As", "As", "As", "As", "As", "As", "As", "As", "As", "As", "As", "As", "As", "As", "As", "As", "As", "As", "As", "As", "As", "As", "As", "As", "As", "As", "As", "As", "As", "As", "As", "As", "As", "As", "As", "As", "As", "As", "As", "As", "As", "As", "As", "As", "As", "As", "As", "As", "As", "As", "As", "As"], "positions_A": [[5.058, -27.612, 25.458], [5.063, -27.609, 22.671], [5.054, -25.3, 26.738], [5.048, -25.302, 21.381], [3.049, -24.146, 25.464], [3.054, -24.143, 22.677], [3.044, -21.833, 26.742], [3.05, -21.837, 21.388], [1.046, -20.67, 25.462], [1.054, -20.665, 22.672], [1.04, -18.363, 26.751], [1.05, -18.358, 21.381], [11.064, -31.071, 25.481], [11.065, -31.076, 22.698], [11.064, -28.752, 26.743], [11.068, -28.762, 21.417], [9.057, -27.604, 25.464], [9.053, -27.608, 22.678], [9.059, -25.291, 26.74], [9.068, -25.295, 21.399], [7.055, -24.143, 25.457], [7.05, -24.149, 22.669], [7.058, -21.832, 26.74], [7.05, -21.834, 21.394], [5.05, -20.679, 25.471], [5.046, -20.689, 22.686], [5.054, -18.361, 26.74], [5.042, -18.368, 21.417], [3.042, -17.204, 25.479], [3.038, -17.212, 22.696], [3.045, -14.882, 26.742], [3.055, -14.891, 21.426], [13.074, -27.605, 25.465], [13.082, -27.605, 22.677], [13.069, -25.294, 26.745], [13.068, -25.293, 21.392], [11.066, -24.138, 25.467], [11.069, -24.142, 22.683], [11.067, -21.818, 26.729], [11.064, -21.825, 21.407], [9.055, -20.67, 25.46], [9.051, -20.672, 22.675], [9.059, -18.354, 26.73], [9.058, -18.352, 21.405], [7.052, -17.196, 25.462], [7.05, -17.193, 22.676], [7.056, -14.888, 26.746], [7.049, -14.876, 21.398], [5.053, -13.721, 25.479], [5.057, -13.72, 22.695], [5.056, -11.407, 26.751], [5.046, -11.408, 21.408], [15.067, -24.132, 25.466], [15.067, -24.132, 22.68], [15.066, -21.82, 26.744], [15.087, -21.819, 21.394], [13.072, -20.661, 25.453], [13.077, -20.656, 22.664], [13.068, -18.355, 26.742], [13.071, -18.348, 21.372], [5.468, -17.901, 18.011], [2.685, -14.703, 18.004], [-0.105, -11.496, 18.026], [-2.873, -8.288, 18.047], [8.393, -15.498, 18.039], [5.621, -12.3, 18.023], [2.837, -9.098, 18.024], [0.056, -5.888, 18.042], [11.314, -13.089, 18.046], [8.541, -9.886, 18.038], [5.758, -6.684, 18.04], [2.981, -3.477, 18.047], [0.22, -0.275, 18.036], [-2.597, -11.451, 17.939], [8.658, -18.66, 17.943], [5.895, -15.464, 17.954], [3.125, -12.264, 17.958], [0.344, -9.061, 17.953], [-2.434, -5.855, 17.953], [8.822, -13.062, 17.958], [6.05, -9.857, 17.957], [3.268, -6.652, 17.952], [0.49, -3.448, 17.952], [11.748, -10.656, 17.957], [8.98, -7.454, 17.958], [0.189, -14.659, 17.948], [8.673, -7.123, 15.488], [-0.112, -14.331, 15.488], [-2.886, -11.127, 15.488], [8.365, -18.335, 15.488], [5.591, -15.131, 15.488], [2.817, -11.928, 15.488], [0.042, -8.725, 15.488], [-2.732, -5.521, 15.488], [8.519, -12.729, 15.488], [5.745, -9.526, 15.488], [2.971, -6.322, 15.488], [0.197, -3.119, 15.488], [11.447, -10.326, 15.488], [0.569, -0.657, 15.496], [5.809, -18.275, 15.496], [3.035, -15.072, 15.496], [0.261, -11.868, 15.496], [-2.514, -8.665, 15.496], [8.737, -15.873, 15.496], [5.963, -12.669, 15.496], [3.189, -9.466, 15.496], [0.415, -6.263, 15.496], [11.666, -13.47, 15.496], [8.891, -10.267, 15.496], [6.117, -7.064, 15.496], [3.343, -3.86, 15.496], [6.096, -7.039, 12.693], [3.322, -3.835, 12.693], [0.547, -0.632, 12.693], [5.788, -18.25, 12.693], [3.013, -15.047, 12.693], [0.239, -11.844, 12.693], [-2.535, -8.64, 12.693], [8.716, -15.848, 12.693], [5.942, -12.644, 12.693], [3.167, -9.441, 12.693], [0.393, -6.238, 12.693], [11.644, -13.445, 12.693], [8.87, -10.242, 12.693], [12.016, -10.983, 12.497], [9.242, -7.78, 12.497], [0.457, -14.988, 12.497], [-2.317, -11.784, 12.497], [8.934, -18.992, 12.497], [6.16, -15.788, 12.497], [3.386, -12.585, 12.497], [0.611, -9.382, 12.497], [-2.163, -6.178, 12.497], [9.088, -13.386, 12.497], [6.314, -10.182, 12.497], [3.54, -6.979, 12.497], [0.766, -3.776, 12.497], [3.518, -6.954, 9.834], [0.744, -3.751, 9.834], [11.995, -10.958, 9.834], [9.221, -7.755, 9.834], [0.436, -14.963, 9.834], [-2.338, -11.759, 9.834], [8.912, -18.967, 9.834], [6.138, -15.764, 9.834], [3.364, -12.56, 9.834], [0.59, -9.357, 9.834], [-2.184, -6.154, 9.834], [9.066, -13.361, 9.834], [6.292, -10.158, 9.834], [9.439, -10.899, 9.797], [6.665, -7.696, 9.797], [3.89, -4.492, 9.797], [1.116, -1.289, 9.797], [6.356, -18.907, 9.797], [3.582, -15.704, 9.797], [0.808, -12.501, 9.797], [-1.966, -9.297, 9.797], [9.285, -16.505, 9.797], [6.51, -13.301, 9.797], [3.736, -10.098, 9.797], [0.962, -6.895, 9.797], [-1.812, -3.691, 9.797], [0.941, -6.87, 7.314], [-1.834, -3.667, 7.314], [9.417, -10.874, 7.314], [6.643, -7.671, 7.314], [3.869, -4.467, 7.314], [1.095, -1.264, 7.314], [6.335, -18.882, 7.314], [3.561, -15.679, 7.314], [0.786, -12.476, 7.314], [-1.988, -9.272, 7.314], [9.263, -16.48, 7.314], [6.489, -13.277, 7.314], [3.715, -10.073, 7.314], [6.861, -10.814, 7.161], [4.087, -7.611, 7.161], [1.313, -4.408, 7.161], [12.564, -11.615, 7.161], [9.79, -8.412, 7.161], [7.015, -5.209, 7.161], [-1.77, -12.416, 7.161], [-4.544, -9.213, 7.161], [6.707, -16.42, 7.161], [3.933, -13.217, 7.161], [1.159, -10.014, 7.161], [-1.616, -6.81, 7.161], [9.635, -14.018, 7.161]]}}], "run_times": ["starting structure from the learned potential PET-MAD, 2 runs (164 to 190 atoms): 46 to 67 s each on 16 vCPUs (AMD EPYC).", "r²SCAN+rVV10 relaxation in our DFT code, 2 runs (164 to 190 atoms): 2,038 to 2,475 s each on 60 vCPUs (AMD EPYC).", "r²SCAN+rVV10 single point in our DFT code, 2 runs (164 to 190 atoms): 224 to 303 s each on 60 vCPUs (AMD EPYC).", "r²SCAN+rVV10 single points on the whole and its two parts in our DFT code, 2 runs (164 to 190 atoms): 541 to 1,029 s each on 60 vCPUs (AMD EPYC)."]}